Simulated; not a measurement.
{"formula": "V3CrRu4", "space_group": "Pmmm", "property": "orbital make-up of the electronic states", "method": {"name": "r²SCAN, with Löwdin's projections of the states", "program": "our DFT code", "known_error": "In our tests on 61 crystals, our DFT code and VASP agreed within 0.05 eV on a centre and 1 point on a share nine times in ten, but another choice of orbitals often changes a share by 10 to 60% of itself, and typically moves a centre by 0.1 eV, or by 0.3 for an early metal's d and 0.7 for a metal's p."}, "notes": ["Our DFT code projects the states on free atoms' orbitals, made orthogonal by Löwdin's method, and our own script averages over energy, so counts and shares are approximate.", "A shell's centre is the mean energy of the middle 80% of its filled states, over all its element's atoms, and its marks are the means around their 10% and 90% points. Its count includes its share of the bonds, so a formally empty shell has one too.", "Energies are from the Fermi level, and states are counted down to −12 eV, or −17 for V 3d and Cr 3d. A shell may have gaps between its marks, so its centre is a mean and needn't be a level. Weight in a distant band can pull a mark far out, and the centre too.", "Densities of states are of both spins, and are converged to about 5%, except beside narrow peaks and in dips. Those at the Fermi level are averaged over about 0.1 eV, so beside a steep edge they take in its tail.", "The rest of the states lies in shells that aren't named, such as most elements' outer s, or in no orbital, as between the atoms. Most metals' empty p shells aren't projected on, so their neighbours' counts and shares take in part of that weight.", "The remaining notes are on the crystal's structure and ground state.", "r²SCAN puts the magnetic metals Cr, Fe and Co too low in energy beside many of their compounds, so one that has been made can seem unstable, most of all where that element is among its competing phases.", "r²SCAN can give a metal moments that are too large, or that the real one lacks, and can choose the wrong order."], "values": {"filled_shells": {"V 3d": {"electrons_per_atom": 3.7, "centre_eV": -2.81, "lower_mark_eV": -5.0, "upper_mark_eV": -0.5}, "Cr 3d": {"electrons_per_atom": 4.9, "centre_eV": -2.24, "lower_mark_eV": -4.7, "upper_mark_eV": -0.3}, "Ru 4d": {"electrons_per_atom": 7.3, "centre_eV": -3.44, "lower_mark_eV": -5.1, "upper_mark_eV": -1.5}}, "states_at_the_fermi_level_per_eV_per_atom": 0.87, "mean_states_per_eV_per_atom_in_ranges_from_the_fermi_level": {"−1.5 to 0 eV": 0.69, "−0.3 to 0 eV": 0.84, "0 to 0.3 eV": 0.95, "0 to 1.5 eV": 1.65}, "shares_at_the_fermi_level_percent": {"V 3d": 46, "Ru 4d": 30, "Cr 3d": 17, "the rest": 6}, "states_at_the_fermi_level_per_eV_per_atom_of_its_element": {"V 3d": 1.08, "Cr 3d": 1.2, "Ru 4d": 0.53}}, "structure": {"cell": {"a": 3.01, "b": 4.243, "c": 8.417}, "sites": [["V", "1a", 0, 0, 0], ["V", "2r", 0, 0.5, 0.2573], ["Cr", "1c", 0, 0, 0.5], ["Ru", "1f", 0.5, 0.5, 0], ["Ru", "1h", 0.5, 0.5, 0.5], ["Ru", "2s", 0.5, 0, 0.2421]], "relaxed_in": "r²SCAN", "starting_structure": "a calculated one from the Alexandria database"}, "ground_state": {"method": "r²SCAN", "program": "our DFT code", "energy_above_hull_meV_per_atom": 43, "magnetic_order": "ferromagnetic"}, "notes_on_the_results": {"notes": ["Within 1.5 eV of the Fermi level the density of states, per eV and atom and averaged over about 0.1 eV, is highest (2.24) at +0.90 eV. Within 1.5 eV of the Fermi level it is lowest (0.48) at −1.05 eV."]}, "run_times": {"this_property": ["Our DFT code, r²SCAN single point with density of states (8 atoms, 540 k-points, 2,816-point k-mesh for the density of states, spin-polarised): 55 s on 16 vCPUs (AMD EPYC)."]}}